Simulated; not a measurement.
{"formula": "NbIr2Te6", "space_group": "C2/m", "property": "orbital make-up of the electronic states", "method": {"name": "r²SCAN+rVV10, with Löwdin's projections of the states", "program": "our DFT code", "known_error": "In our tests on 61 crystals, our DFT code and VASP agreed within 0.05 eV on a centre and 1 point on a share nine times in ten, but another choice of orbitals often changes a share by 10 to 60% of itself, and typically moves a centre by 0.1 eV, or by 0.3 for an early metal's d and 0.7 for a metal's p."}, "notes": ["Our DFT code projects the states on free atoms' orbitals, made orthogonal by Löwdin's method, and our own script averages over energy, so counts and shares are approximate.", "A shell's centre is the mean energy of the middle 80% of its filled states, over all its element's atoms, and its marks are the means around their 10% and 90% points. Its count includes its share of the bonds, so a formally empty shell has one too.", "Energies are from the Fermi level, and states are counted down to −12 eV, or −17 for Nb 4d, Te 5s and Te 5p. A shell may have gaps between its marks, so its centre is a mean and needn't be a level. Weight in a distant band can pull a mark far out, and the centre too.", "Densities of states are of both spins, and are converged to about 5%, except beside narrow peaks and in dips. Those at the Fermi level are averaged over about 0.1 eV, so beside a steep edge they take in its tail.", "The rest of the states lies in shells that aren't named, such as most elements' outer s, or in no orbital, as between the atoms. Most metals' empty p shells aren't projected on, so their neighbours' counts and shares take in part of that weight.", "These states are calculated without spin–orbit coupling, which would split Ir 5d and Te 5p."], "structure": {"cell": {"a": 20.224, "b": 3.921, "c": 5.754, "beta": 90.75}, "sites": [["Ir", "4i", 0.3367, 0, 0.4783], ["Nb", "2a", 0, 0, 0], ["Te", "4i", 0.1201, 0, 0.7896], ["Te", "4i", 0.2165, 0, 0.2746], ["Te", "4i", 0.4518, 0, 0.6984]], "relaxed_in": "r²SCAN+rVV10", "starting_structure": "a calculated one from the Open Quantum Materials Database"}, "values": {"filled_shells": {"Ir 5d": {"electrons_per_atom": 8.1, "centre_eV": -3.07, "lower_mark_eV": -5.3, "upper_mark_eV": -1.3}, "Nb 4d": {"electrons_per_atom": 4.4, "centre_eV": -2.45, "lower_mark_eV": -7.0, "upper_mark_eV": -0.5}, "Te 5s": {"electrons_per_atom": 1.8, "centre_eV": -11.85, "lower_mark_eV": -13.0, "upper_mark_eV": -8.2}, "Te 5p": {"electrons_per_atom": 4.1, "centre_eV": -3.63, "lower_mark_eV": -5.9, "upper_mark_eV": -1.0}}, "states_at_the_fermi_level_per_eV_per_atom": 0.46, "mean_states_per_eV_per_atom_in_ranges_from_the_fermi_level": {"−1.5 to 0 eV": 0.61, "−0.3 to 0 eV": 0.48, "0 to 0.3 eV": 0.36, "0 to 1.5 eV": 0.42}, "shares_at_the_fermi_level_percent": {"Te 5p": 49, "Nb 4d": 26, "Ir 5d": 19, "Te 5s": 3, "the rest": 4}, "states_at_the_fermi_level_per_eV_per_atom_of_its_element": {"Ir 5d": 0.39, "Nb 4d": 1.07, "Te 5s": 0.021, "Te 5p": 0.34}}, "ground_state": {"method": "r²SCAN+rVV10", "program": "our DFT code", "energy_above_hull_meV_per_atom": 88, "magnetic_order": "none"}, "notes_on_the_results": {"notes": ["Within 1.5 eV of the Fermi level the density of states, per eV and atom and averaged over about 0.1 eV, is highest (0.99) at the lower end of that range. Within 1.5 eV of the Fermi level it is lowest (0.33) at +0.20 eV."]}, "run_times": {"this_property": ["Our DFT code, r²SCAN+rVV10 single point with density of states (9 atoms, 486 k-points, 3,468-point k-mesh for the density of states): 54 s on 16 vCPUs (AMD EPYC)."]}}